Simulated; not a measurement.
{"formula": "Sr2RuN3", "space_group": "C2/c", "property": "plasma frequency and Fermi velocity", "method": {"name": "r²SCAN", "program": "The DFT code and BoltzTraP2 26.3.1", "known_error": "In our tests on 28 metals, its plasma frequencies missed the measured ones by 13% in the median and were mostly too high, most of all in the magnets Fe and FeSn, at 1.7 and 2.6 times the measured."}, "notes": ["BoltzTraP2 interpolated the bands from 475 irreducible k-points. The sums over the Fermi surface are at 300 K, without spin–orbit coupling. The plasma frequency is Drude's, unscreened. All electrons are taken to have one mean free path λ, which isn't calculated. Correlations that make electrons heavier are left out."], "structure": {"cell": {"a": 5.525, "b": 11.149, "c": 12.483, "beta": 94.31}, "sites": [["Sr", "8f", 0.2207, 0.2018, 0.3571], ["Sr", "8f", 0.238, 0.1072, 0.9258], ["Ru", "8f", 0.2303, 0.4965, 0.8322], ["N", "4e", 0, 0.0022, 0.25], ["N", "4e", 0, 0.3972, 0.25], ["N", "8f", 0.1982, 0.3376, 0.8685], ["N", "8f", 0.2501, 0.0948, 0.5439]], "relaxed_in": "r²SCAN", "starting_structure": "a calculated one from the Materials Project"}, "values": {"plasma_frequency_eV": 1.62, "rms_fermi_velocity_1e5_m_per_s": 1.78, "resistivity_times_mean_free_path_1e-16_ohm_m2": 35.4, "lowest_plasma_frequency_eV": 1.05, "highest_plasma_frequency_eV": 2.25, "resistivity_times_mean_free_path_along_best_axis_1e-16_ohm_m2": 19.0, "resistivity_times_mean_free_path_along_worst_axis_1e-16_ohm_m2": 80.4}, "ground_state": {"method": "r²SCAN", "program": "dft", "energy_above_hull_meV_per_atom": 56, "magnetic_order": "none"}, "notes_on_the_results": {"notes": ["The plasma frequency is 2.25 eV along a, 1.33 along b and 1.05 normal to the ab plane, with a root mean square of 1.62. On their own k-mesh, these sums have 0.51 states per eV and atom at the Fermi level.", "The resistivity times λ is 19.0 × 10⁻¹⁶ Ω m² along a, 50.6 along b and 80.4 normal to the ab plane, with a harmonic mean of 35.4."]}, "run_times": {"this_property": ["r²SCAN single point with band energies, 5 runs (24 atoms, 147 k-points): from 18 s (bands at 72 k-points) to 1.8 min (bands at 320 k-points) on 16 vCPUs, summing to 3.4 min.", "BoltzTraP2, band interpolation and Boltzmann transport, 3 runs (24 atoms, 8 bands): from 2 s (72 irreducible k-points) to 4 s (475 irreducible k-points) on 4 vCPUs (AMD EPYC), summing to 8 s.", "Together these used 54 vCPU-minutes."]}}